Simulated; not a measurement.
{"formula": "Ta2GeC", "space_group": "R3m", "property": "electric field gradients and quadrupole couplings", "method": {"name": "r²SCAN", "program": "dft", "known_error": "In our tests on 74 crystals, 83 quadrupole couplings of various elements lay typically 10% from the measured ones, and within 25% four times in five, though small ones can be far off."}, "notes": ["The gradients are for atoms at rest. Vzz is the tensor's principal value of largest size. A coupling is the size of eQVzz/h, for the isotope's tabulated quadrupole moment Q (Stone, IAEA, INDC(NDS)-0833, 2021). A site's number counts its element's sites in the structure's order.", "Spin–orbit coupling is left out, which can move the gradients at and beside Ta. In our tests it moved some heavy elements' by next to nothing, and Bi's in Bi₂Se₃ by over half."], "caution": "Some of these results are doubtful; see the notes after them.", "structure": {"cell": {"a": 3.227, "c": 18.747}, "sites": [["Ta", "3a", 0, 0, 0], ["Ta", "3a", 0, 0, 0.2074], ["Ge", "3a", 0, 0, 0.4367], ["C", "3a", 0, 0, 0.6055]], "relaxed_in": "r²SCAN", "starting_structure": "a calculated one from the Alexandria database"}, "values": {"sites": {"Ta1": {"Vzz_1e21_V_per_m2": 2.79, "asymmetry": 0.0, "isotope": "181Ta", "quadrupole_coupling_size_MHz": 214, "highest_NQR_line_MHz": 45.8}, "Ta2": {"Vzz_1e21_V_per_m2": 2.97, "asymmetry": 0.0, "isotope": "181Ta", "quadrupole_coupling_size_MHz": 228, "highest_NQR_line_MHz": 48.8}, "Ge": {"Vzz_1e21_V_per_m2": -10.1, "asymmetry": 0.0, "Vzz_axis": "along c", "isotope": "73Ge", "quadrupole_coupling_size_MHz": 48.1, "highest_NQR_line_MHz": 8.01}, "C": {"Vzz_1e21_V_per_m2": -0.13, "asymmetry": 0.0}}}, "ground_state": {"method": "r²SCAN", "program": "dft", "energy_above_hull_meV_per_atom": 32, "magnetic_order": "none"}, "notes_on_the_results": {"notes": ["By Löwdin's projections, Ge's p orbital along the axis of Vzz holds 1.12 electrons, and the two across it 0.93 each on average. These counts move charge from anions to cations, so they compare only between sites with like neighbours, and to about 0.03 electron. In our tests an imbalance of under 0.2 electron followed the gradient poorly.", "At Ta1, Ta2 and C, a coarser mesh of k-points may change the gradient by up to a quarter, or by 0.04 × 10²¹ V/m² where it is small.", "The remaining notes are on the crystal's structure and ground state.", "Another structure of this formula, one built by analogy with a form of Nb₂GeC, in space group P6_3/mmc, lies 30 meV per atom below the crystal."]}, "run_times": {"this_property": ["r²SCAN single point with electric field gradients, 2 runs (4 atoms): 7 s (8,000 k-points) and 31 s (19,494 k-points) on 16 vCPUs.", "r²SCAN single point (4 atoms, 4,624 k-points): 28 s on 4 vCPUs (AMD EPYC).", "Together these used 12 vCPU-minutes."]}}